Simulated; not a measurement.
{"formula": "Fe2As", "space_group": "P4/nmm", "property": "the elastic constants, and the bulk, shear and Young's moduli", "method": {"name": "small strains, starting from the crystal as relaxed in LDA", "program": "our DFT code", "run_in": "LDA", "as_run": ["Our DFT code strained the relaxed crystal, in LDA."], "in_general": "The cell is strained slightly along each independent direction, its atoms are relaxed, and the elastic constants are read from the stresses, in the ground state's own method and magnetic order. The moduli are Hill's means for a dense polycrystal at 0 K. They say how a perfect crystal gives at first, and nothing of when it yields or breaks. Our DFT code, VASP or ABINIT gives the forces and stresses, and our own scripts fit the constants to them. Outside our DFT code they also relax the atoms, and they correct VASP's stress for its cutoff."}, "notes": ["Our DFT code strained the relaxed crystal, in LDA."], "values": {"bulk_modulus_in_GPa": 196, "shear_modulus_in_GPa": 55, "Young's_modulus_in_GPa": 151}, "structure": {"origin_choice": 2, "cell": {"a": 3.51, "c": 5.712}, "sites": [["Fe", "2a", 0.75, 0.25, 0], ["Fe", "2c", 0.25, 0.25, 0.33], ["As", "2c", 0.25, 0.25, 0.7322]], "relaxed_in": "LDA", "starting_structure": "a measured one from the Crystallography Open Database"}, "notes_on_the_results": {"notes": ["Elastic constants in GPa (atoms relaxed under strains of about 2%, x along a and y in the plane of a and b): C₁₁ = 268, C₁₂ = 130, C₁₃ = 155, C₃₃ = 390, C₄₄ = 29.8, C₆₆ = 88.0.", "A polycrystal, by Hill's mean: bulk modulus 196 GPa, shear modulus 54.9 GPa, Young's modulus 151 GPa, Poisson's ratio 0.37."]}, "run_times": {"this_calculation": ["Our DFT code, LDA relaxation in a fixed cell for the elastic constants, 5 runs (12 atoms, 2,166 k-points, spin-polarised): from 39 s (3 steps) to 7.2 min (5 steps) on 16 vCPUs, summing to 15 min."]}}